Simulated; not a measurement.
{"material": "HfW₂ on ZnO(0001)", "family": "contacts to zinc oxide and gallium oxide", "design": {"semiconductor": "ZnO", "face": "(0001)", "contact": "HfW2"}, "name": "HfW₂ on ZnO(0001)", "semiconductor": "ZnO", "semiconductor_face": "(0001)", "contact": "HfW2", "contact_structure": "relaxed from COD 1538989", "contact_space_group": "Fd-3m", "spin": "none, so any magnetic order is left out", "terminating_element": null, "segregated_element": null, "method": "Periodic cells of alternating semiconductor and contact, each with two interfaces and its own orientation of the contact, which takes the strain. The learned potential PET-MAD chose each cell's endings and arrangement. Our DFT code then relaxed all but the semiconductor's middle in r²SCAN (PAW, 480 eV). A barrier joins r²SCAN's Fermi level to the bulk's HSE06 band edges through the electrostatic potential in that middle, with spin–orbit coupling in the valence edge. It is the named face's, and the interface energy is the mean of that face's and the opposite one's. The interface energy is against the bulk semiconductor and the strained contact, whose strain energy is the learned potential's, at the chemical potentials given, which are in the middle of any range that is left free, and against the pure element for any added atoms. That with no reservoir has each cell at the potentials that favour it least, of those that the two crystals allow. A relaxation has settled once its forces are under 0.12 eV/Å and the next step promises under 0.03 eV, or once they are under 0.35 eV/Å and two steps have gained under 0.03 eV.", "check_against_measurements": {"summary": "This method failed its comparison with measurements on such contacts. Against published electron barriers of 28 contacts on ZnO and β-Ga₂O₃, it was 0.57 eV off (root mean square), and 0.28 eV too low on average. The difference between two contacts was 0.75 eV off, which is worse than the 0.25 eV of predicting none, as it makes barriers vary with the metal far more than measured ones do. Compounds and interface energies are unchecked. That comparison came before the search was made to favour stoichiometric faces, and a rerun of most of its cases was still worse than predicting none. The calculated gaps of ZnO and β-Ga₂O₃ are only 2.50 and 4.19 eV, against a measured 3.35 (as quoted in Allen's thesis, University of Canterbury, 2008) and 4.88 (as quoted by Mock et al., Physical Review B 96, 245205, 2017), so hole barriers are probably too low. So these values are this method's, and aren't known to be a real contact's.", "properties": {}}, "notes": ["on this polar face the barrier is rough, as the potential's slope in the semiconductor's middle is followed in a straight line to the face", "every interface is clean and at 0 K; the search lets the outer 3 to 4 Å of each crystal mix, which for a reactive metal can take up most or all of the contact, as that may be only 11 Å thick", "the search is short and can miss the lowest arrangement, and the barriers have no image lowering or band bending", "the k-mesh is shifted to leave out the zone's centre, so states at a band's very edge aren't sampled; a negative barrier means that the Fermi level lies in the band, and its size is rough", "VASP supplied the band edges' small steps from the k-mesh to the true extrema, and the spin–orbit shift", "in choosing the cells, any more or less O than a stoichiometric face has was priced at whichever end of the semiconductor's range of chemical potentials favours it least", "the search could add or remove outer atoms, so the element that meets the contact needn't be the one that usually ends this face"], "caution": "Some of these results are doubtful; see the notes after them.", "electron_barrier_eV": -0.25, "hole_barrier_eV": 2.75, "hse06_band_gap_eV": 2.5, "interface_energy_J_per_m2": -4.24, "interface_energy_with_no_reservoir_J_per_m2": -1.98, "values_are": "means over the cells", "cells_without_a_result": 0, "barrier_standard_error_eV": 0.27, "barrier_standard_error_is": "from the 0.27 eV by which such a contact's cells usually scatter", "chemical_potentials_against_the_elements_eV": {"Zn": -1.64, "O": -1.64, "Hf": -0.25, "W": -0.12}, "cells": [{"contact_face": "(111)", "contact_strains_percent": [4.6, 4.6], "area_angstrom2": 27.3, "formula": "Hf11O31W13Zn27", "electron_barrier_eV": -0.25, "hole_barrier_eV": 2.75, "interface_energy_J_per_m2": -4.24, "rough_electron_barrier_at_the_opposite_face_eV": -0.02, "depth_of_the_deepest_atom_whose_bonding_differs_from_the_bulks_angstrom": 5.1, "k_mesh": [6, 6, 1], "largest_force_eV_per_angstrom": 0.082, "relaxation_settled": true, "thickest_mixed_layer_angstrom": 2.2, "contact_atoms": 24, "contact_atoms_over_3.6_angstrom_from_the_semiconductors": 14, "structure_from_the_learned_potential": {"lattice_angstrom": [[0.0, 5.61, 0.0], [-4.858, -2.805, 0.0], [-2.174, 3.496, 43.263]], "species": ["W", "W", "W", "Hf", "W", "Hf", "O", "O", "O", "O", "Hf", "Zn", "Zn", "Zn", "O", "O", "O", "Zn", "Zn", "Zn", "O", "O", "O", "Zn", "Zn", "Zn", "O", "O", "O", "Zn", "Zn", "Zn", "O", "O", "O", "Zn", "Zn", "Zn", "O", "O", "O", "Zn", "Zn", "Zn", "O", "O", "O", "Zn", "Zn", "Zn", "Zn", "Zn", "Zn", "O", "O", "Zn", "Zn", "Zn", "O", "O", "O", "O", "Hf", "Hf", "O", "O", "O", "Hf", "W", "Hf", "W", "W", "W", "Hf", "W", "Hf", "W", "W", "W", "Hf", "W", "Hf"], "cartesian_positions_angstrom": [[-1.304, 2.151, -16.816], [-3.72, -2.054, -16.682], [-1.304, -0.658, -16.683], [-3.748, 0.786, -15.338], [-2.106, 3.54, -14.487], [-0.544, 0.84, -14.091], [-0.088, 2.898, -13.687], [-2.547, 1.477, -13.677], [-3.642, -1.97, -13.001], [-1.421, -0.686, -12.984], [-3.249, -0.083, -12.405], [-2.796, 1.616, -10.111], [-0.061, 2.366, -10.097], [-2.111, 4.366, -10.034], [-3.214, 1.86, -8.176], [0.0, 1.897, -8.166], [-1.634, 4.659, -8.133], [-4.851, 2.807, -7.591], [-3.242, 0.006, -7.456], [-1.619, 2.795, -7.45], [-3.239, 0.002, -5.519], [0.002, 0.002, -5.602], [-1.619, 2.804, -5.514], [0.001, 1.849, -4.893], [-1.601, 4.685, -4.896], [-3.258, 1.88, -4.892], [0.0, 1.87, -2.929], [-1.619, 4.675, -2.929], [-3.239, 1.87, -2.929], [-3.239, 0.0, -2.296], [0.0, 0.0, -2.296], [-1.619, 2.805, -2.296], [-3.239, 0.0, -0.316], [0.0, 0.0, -0.316], [-1.619, 2.805, -0.316], [0.0, 1.87, 0.316], [-1.619, 4.675, 0.316], [-3.239, 1.87, 0.316], [0.0, 1.87, 2.296], [-1.619, 4.675, 2.296], [-3.239, 1.87, 2.296], [-3.239, 0.0, 2.929], [0.0, 0.0, 2.929], [-1.619, 2.805, 2.929], [-3.273, -0.02, 4.923], [0.001, 0.022, 4.908], [-1.596, 2.791, 4.922], [0.006, 1.86, 5.674], [-1.63, 4.684, 5.486], [-3.248, 1.855, 5.489], [-1.356, 2.72, 7.774], [-4.813, -2.448, 7.89], [-3.012, 0.155, 8.374], [-3.198, 1.976, 7.476], [-1.539, -0.931, 7.477], [-3.266, 3.885, 10.114], [0.203, 4.204, 10.073], [-1.129, 6.528, 10.153], [-1.446, 2.954, 10.296], [-4.545, 1.071, 12.049], [-1.532, 1.023, 12.133], [-2.993, 4.102, 12.193], [-1.411, 2.963, 12.535], [-3.093, 0.235, 13.171], [-0.023, 2.669, 14.271], [-2.684, 2.015, 14.303], [-1.857, 5.039, 14.718], [-1.049, 6.933, 15.497], [-4.207, 1.508, 15.916], [-2.578, 4.234, 16.502], [-2.667, 1.407, 17.949], [-0.237, 2.816, 17.976], [-0.206, 5.616, 17.981], [-2.652, 4.228, 19.621], [-1.032, 1.422, 20.11], [-4.278, 1.417, 20.622], [-1.845, 5.628, 22.242], [-4.274, 4.226, 22.245], [-1.849, 2.825, 22.258], [-4.277, 1.422, 23.859], [-2.654, 4.223, 24.389], [-1.037, 1.417, 24.864]]}, "structure_relaxed_in_r2scan": {"lattice_angstrom": [[0.0, 5.61, 0.0], [-4.858, -2.805, 0.0], [-2.241, 3.577, 43.145]], "species": ["W", "W", "W", "Hf", "W", "Hf", "O", "O", "O", "O", "Hf", "Zn", "Zn", "Zn", "O", "O", "O", "Zn", "Zn", "Zn", "O", "O", "O", "Zn", "Zn", "Zn", "O", "O", "O", "Zn", "Zn", "Zn", "O", "O", "O", "Zn", "Zn", "Zn", "O", "O", "O", "Zn", "Zn", "Zn", "O", "O", "O", "Zn", "Zn", "Zn", "Zn", "Zn", "Zn", "O", "O", "Zn", "Zn", "Zn", "O", "O", "O", "O", "Hf", "Hf", "O", "O", "O", "Hf", "W", "Hf", "W", "W", "W", "Hf", "W", "Hf", "W", "W", "W", "Hf", "W", "Hf"], "cartesian_positions_angstrom": [[-1.28, 2.158, -16.804], [-3.691, -2.05, -16.706], [-1.29, -0.659, -16.705], [-3.753, 0.845, -15.342], [-2.054, 3.503, -14.43], [-0.542, 0.883, -14.15], [-0.076, 2.923, -13.69], [-2.544, 1.497, -13.682], [-3.63, -1.946, -13.071], [-1.407, -0.66, -13.054], [-3.234, -0.062, -12.404], [-2.833, 1.628, -10.114], [-0.024, 2.32, -10.1], [-2.123, 4.405, -10.029], [-3.218, 1.858, -8.154], [-0.011, 1.897, -8.147], [-1.645, 4.658, -8.119], [-4.857, 2.805, -7.606], [-3.251, 0.006, -7.464], [-1.627, 2.796, -7.459], [-3.243, 0.0, -5.509], [-0.001, -0.0, -5.595], [-1.622, 2.802, -5.504], [-0.002, 1.848, -4.903], [-1.604, 4.685, -4.907], [-3.26, 1.879, -4.902], [0.0, 1.87, -2.929], [-1.619, 4.675, -2.929], [-3.239, 1.87, -2.929], [-3.239, 0.0, -2.296], [0.0, 0.0, -2.296], [-1.619, 2.805, -2.296], [-3.239, 0.0, -0.316], [0.0, 0.0, -0.316], [-1.619, 2.805, -0.316], [0.0, 1.87, 0.316], [-1.619, 4.675, 0.316], [-3.239, 1.87, 0.316], [0.0, 1.87, 2.296], [-1.619, 4.675, 2.296], [-3.239, 1.87, 2.296], [-3.239, 0.0, 2.929], [0.0, 0.0, 2.929], [-1.619, 2.805, 2.929], [-3.28, -0.042, 4.925], [0.003, 0.006, 4.9], [-1.594, 2.769, 4.907], [-0.003, 1.834, 5.684], [-1.626, 4.662, 5.49], [-3.243, 1.84, 5.493], [-1.322, 2.679, 7.811], [-4.784, -2.486, 7.919], [-2.933, 0.147, 8.365], [-3.185, 1.954, 7.473], [-1.493, -0.984, 7.458], [-3.18, 3.976, 10.105], [0.253, 4.224, 10.063], [-1.061, 6.602, 10.096], [-1.392, 3.017, 10.215], [-4.463, 1.077, 12.008], [-1.466, 1.062, 12.038], [-2.892, 4.167, 12.145], [-1.348, 2.987, 12.524], [-3.005, 0.289, 13.153], [0.061, 2.745, 14.269], [-2.592, 2.094, 14.165], [-1.69, 5.096, 14.686], [-1.071, 7.04, 15.49], [-4.359, 1.58, 15.812], [-2.595, 4.346, 16.49], [-2.71, 1.514, 17.911], [-0.269, 2.917, 17.932], [-0.254, 5.726, 17.963], [-2.696, 4.31, 19.547], [-1.08, 1.51, 20.053], [-4.323, 1.498, 20.569], [-1.889, 5.71, 22.162], [-4.319, 4.308, 22.162], [-1.892, 2.904, 22.163], [-4.323, 1.516, 23.743], [-2.699, 4.311, 24.269], [-1.084, 1.512, 24.77]]}}], "notes_on_the_results": {"notes": ["in cell 1 one or more of the contact's atoms have at least four O neighbours, as in their oxide, which the mixed layer's thickness can miss; the barrier is that of this reacted interface", "in cell 1 the two interfaces together hold much more O than the semiconductor's formula gives, as the search could add and remove atoms; a real contact with less O to draw on could have another barrier", "at electron barriers under 0.37 eV the Fermi level is inside r²SCAN's own conduction band, whose electrons may hold the barrier up", "in its cell the two crystals have mixed, so the interface isn't abrupt: the barrier there is that of the mixed layer found, and not of the contact's own crystal and face, and the interface energy includes the heat of that reaction, as far as this thin cell and short search let it go", "the search could add or remove atoms at the chemical potentials given, as if from a reservoir, and the interface energy includes what that gained; had the two crystals been their only source, with pure elements left over, the same cells would give −1.98 J/m², or less if those elements reacted in turn"]}, "run_times": ["structure search with the learned potential PET-MAD (82 atoms): 475 s on 16 vCPUs (AMD EPYC).", "r²SCAN relaxation in our DFT code (82 atoms): 487 s on 16 vCPUs (Intel Xeon).", "r²SCAN single point in our DFT code (82 atoms): 628 s on 16 vCPUs (Intel Xeon)."]}